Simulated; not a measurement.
{"formula": "C16H20BrN", "space_group": "P2_1", "property": "band gap", "method": {"name": "HSE06, without phonons or spin–orbit coupling, but for the values that name the coupling", "program": "dft", "known_error": "In our tests on crystals of molecules or rare-gas atoms, HSE06's gap was 2 to 4.6 eV narrower than our G₀W₀'s and 3.8 narrower than one measured band gap, though 0.3 above one edge of absorption."}, "notes": ["Coordinates of k are in the reciprocal axes of the conventional cell."], "structure": {"cell": {"a": 9.37, "b": 6.515, "c": 11.125, "beta": 88.86}, "sites": [["C", "2a", 0.0661, 0, 0.2777], ["C", "2a", 0.0884, 0.5155, 0.7555], ["C", "2a", 0.0912, 0.2199, 0.3172], ["C", "2a", 0.0918, 0.8655, 0.3896], ["C", "2a", 0.1286, 0.7213, 0.739], ["C", "2a", 0.1309, 0.0614, 0.0568], ["C", "2a", 0.1688, 0.7118, 0.1443], ["C", "2a", 0.1671, 0.9419, 0.1698], ["C", "2a", 0.1855, 0.3734, 0.7973], ["C", "2a", 0.2273, 0.275, 0.3746], ["C", "2a", 0.241, 0.9015, 0.4383], ["C", "2a", 0.26, 0.1243, 0.4783], ["C", "2a", 0.2648, 0.7892, 0.7649], ["C", "2a", 0.3217, 0.4446, 0.8239], ["C", "2a", 0.3625, 0.6483, 0.809], ["C", "2a", 0.4079, 0.1682, 0.5259], ["H", "2a", 0.0136, 0.9085, 0.4596], ["H", "2a", 0.0285, 0.0117, 0.0219], ["H", "2a", 0.0611, 0.6505, 0.137], ["H", "2a", 0.0721, 0.7046, 0.3676], ["H", "2a", 0.1252, 0.2271, 0.0729], ["H", "2a", 0.1576, 0.2133, 0.809], ["H", "2a", 0.2219, 0.6253, 0.2145], ["H", "2a", 0.1807, 0.152, 0.5505], ["H", "2a", 0.2128, 0.0338, -0.0123], ["H", "2a", 0.2252, 0.6822, 0.0591], ["H", "2a", 0.2237, 0.4331, 0.4073], ["H", "2a", 0.2571, 0.8009, 0.5156], ["H", "2a", 0.275, 0.9862, 0.1954], ["H", "2a", 0.2953, 0.9479, 0.7516], ["H", "2a", 0.3154, 0.2646, 0.3081], ["H", "2a", 0.3235, 0.8606, 0.3711], ["H", "2a", 0.4134, 0.3226, 0.5638], ["H", "2a", 0.4369, 0.0595, 0.5962], ["H", "2a", 0.469, 0.6968, 0.8324], ["H", "2a", 0.4887, 0.1572, 0.4537], ["N", "2a", 0.0175, 0.8408, 0.6921], ["Br", "2a", 0.4595, 0.2573, 0.8841]], "relaxed_in": "r²SCAN+rVV10", "starting_structure": "a measured one from the Crystallography Open Database"}, "values": {"band_gap_eV": 4.47, "gap_type": "indirect, but nearly direct", "valence_top_at": "zone-boundary point k = (0.5, 0, 0)", "conduction_bottom_at": "zone-boundary point k = (0, 0, 0.5)", "least_direct_gap_eV": 4.49, "least_direct_gap_at": "zone-boundary point k = (0, 0, 0.5)", "band_gap_with_spin_orbit_eV": 4.47}, "ground_state": {"method": "r²SCAN+rVV10", "program": "dft", "energy_above_hull_meV_per_atom": 151, "band_gap_eV": 3.69, "magnetic_order": "none"}, "notes_on_the_results": {"notes": ["Spin–orbit coupling doesn't change the gap in r²SCAN on this structure, and so is taken not to change HSE06's.", "The remaining notes are on the crystal's structure and ground state.", "Its volume ends 9% smaller than in the measured structure from which it began. The calculation leaves out thermal and zero-point expansion."]}, "run_times": {"this_property": ["HSE06 single point with band energies (76 atoms, 12 k-points, bands at 6 k-points): 43 s on 32 vCPUs (Intel Xeon).", "r²SCAN single point, 2 runs (76 atoms): 18 s (18 k-points) and 33 s (60 k-points) on 16 vCPUs (Intel Xeon).", "r²SCAN single point with band energies, 3 runs (76 atoms, 18 k-points): from 22 s (bands at 10 k-points) to 2.0 min (bands at 67 k-points) on 16 vCPUs (Intel Xeon), summing to 3.3 min.", "r²SCAN+SOC single point with band energies (76 atoms, 18 k-points, with a search for the band edges over many further k-points): 4.3 min on 16 vCPUs (Intel Xeon).", "Together these used 2.6 vCPU-hours.", "Of these, the runs added for a study of the band edges with spin–orbit coupling (methods run: r²SCAN, r²SCAN+SOC) used 2.3 vCPU-hours.", "A calculation may also rest on runs that weren't added for it."]}}